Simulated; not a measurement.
{"formula": "ZrTa4Nb5", "space_group": "P4/mmm", "property": "Bader charges", "method": {"name": "r²SCAN, with Bader's analysis of the density", "program": "our DFT code", "known_error": "In our tests on over 100 crystals, our DFT code's and VASP's mean charges of an element differed by 0.01 e in the median, and by about 0.3 e at most, in perchlorates, where our DFT code's match a calculation with all the electrons."}, "notes": ["Sites are numbered by element in the order of the structure's list, and are given only where an element's atoms differ by 0.05 e or more.", "A Bader charge is not an oxidation state: in a salt it's usually smaller, and in an alloy it also counts how the atoms share the space.", "Our own script averages the atoms' charges, and gives any maximum of the density on a bond between two like atoms of a non-metal or metalloid to those atoms.", "Electrons between the atoms, as in an electride, count as an atom's unless the density has a maximum there.", "The values leave out spin–orbit coupling."], "structure": {"cell": {"a": 3.315, "c": 16.828}, "sites": [["Zr", "1a", 0, 0, 0], ["Ta", "2g", 0, 0, 0.2056], ["Ta", "2g", 0, 0, 0.4028], ["Nb", "1d", 0.5, 0.5, 0.5], ["Nb", "2h", 0.5, 0.5, 0.1117], ["Nb", "2h", 0.5, 0.5, 0.3037]], "relaxed_in": "r²SCAN", "starting_structure": "a calculated one from the Alexandria database"}, "values": {"mean_charges_e": {"Zr": 0.7, "Ta": -0.12, "Nb": -0.05}, "charges_of_unlike_sites_e": {"Nb1": 0.1, "Nb2": -0.29, "Nb3": 0.13}, "mean_basin_volumes_Å3": {"Zr": 17.4, "Ta": 18.9, "Nb": 18.3}}, "ground_state": {"method": "r²SCAN", "program": "our DFT code", "energy_above_hull_meV_per_atom": 40, "magnetic_order": "none"}, "run_times": {"this_property": ["Our DFT code, r²SCAN single point with Bader charges (10 atoms, 484 k-points): 45 s on 4 vCPUs (AMD EPYC)."]}}